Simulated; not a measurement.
{"formula": "Fe2P2O7", "space_group": "P2_1/c", "property": "dielectric response", "method": {"name": "r²SCAN+U (U = 2.5 eV on Fe) finite displacements for the vibrations and the Born charges, by forces and Berry phases, and HSE06 perturbation theory for the electronic permittivity, at 0 K, in its magnetic order", "program": "dft", "known_error": "In our tests of this method on magnetic insulators in which HSE06 gave a value, most of them with a U, the electronic permittivity was typically 5% from the measured one (12 crystals, whose mean errors reached 10%), and the static one typically 7% (15, many measured at room temperature, whose mean errors reached 21%)."}, "notes": ["Perturbation theory here doesn't take r²SCAN with spin, so the electronic permittivity is HSE06's, on the same structure.", "The indices and the reflectance, at normal incidence, hold well below the gap and above the vibrations, and the polarisability is by Clausius and Mossotti's relation. A single permittivity is a mean over directions, and the single index and the reflectance follow from the mean electronic permittivity. The principal indices are listed lowest first, and the birefringence is their spread.", "Tensors have x along a and y in the plane of a and b, and a Born tensor is that of the atom at its site's listed position, with a row for each direction of the field. An element's sites are numbered in the structure's order.", "The listed frequencies are harmonic, at Γ and transverse, with each degenerate set given once. Stability away from Γ wasn't calculated.", "The remaining notes are on the crystal's structure and ground state.", "In our tests on oxides, the gap in r²SCAN with a U missed measured ones by 0.5 eV on average, and was about as often too wide as too narrow.", "r²SCAN+U can choose the wrong magnetic order, or give one to a crystal that really has none."], "caution": "The crystal's structure or ground state is in some doubt; see the notes after the results.", "structure": {"cell": {"a": 4.509, "b": 9.991, "c": 5.459, "beta": 97.06}, "sites": [["Fe", "4e", 0.3853, 0.1568, 0.5992], ["P", "4e", 0.1444, 0.6104, 0.3452], ["O", "2a", 0, 0, 0], ["O", "4e", 0.1114, 0.2004, 0.2603], ["O", "4e", 0.288, 0.5381, 0.1432], ["O", "4e", 0.3793, 0.6812, 0.524]], "relaxed_in": "r²SCAN+U (U = 2.5 eV on Fe)", "starting_structure": "a measured one from the Crystallography Open Database"}, "values": {"static_permittivity": 9.48, "electronic_permittivity": 3.0, "ionic_permittivity": 6.48, "refractive_index": 1.73, "principal_refractive_indices": [1.724, 1.733, 1.743], "birefringence": 0.02, "reflectance_below_the_gap": 0.072, "electronic_polarisability_Å3_per_formula_unit": 11.7, "static_permittivity_tensor": [[11.2, 0, -3.2], [0, 7.39, 0], [-3.2, 0, 9.87]], "electronic_permittivity_tensor": [[2.99, 0, 0.02], [0, 3.04, 0], [0.02, 0, 2.99]], "born_charges_e": [{"site": "Fe", "mean": 2.41, "tensor": [[2.22, 0.09, -0.04], [0.06, 2.64, 0.01], [0.02, -0.08, 2.37]]}, {"site": "P", "mean": 3.99, "tensor": [[4.09, 0.14, -0.03], [0.19, 4.02, -0.01], [-0.1, -0.25, 3.85]]}, {"site": "O1", "mean": -2.08, "tensor": [[-1.78, 1.05, 0.84], [1.09, -2.55, -1.17], [0.87, -1.21, -1.89]]}, {"site": "O2", "mean": -1.77, "tensor": [[-2.02, -0.64, -0.38], [-0.67, -1.68, -0.12], [-0.42, -0.13, -1.6]]}, {"site": "O3", "mean": -1.79, "tensor": [[-1.61, 0.38, 0.57], [0.33, -2.0, -0.42], [0.58, -0.45, -1.76]]}, {"site": "O4", "mean": -1.8, "tensor": [[-1.79, -0.52, -0.54], [-0.54, -1.71, -0.35], [-0.5, -0.24, -1.91]]}], "infrared_active_frequencies_cm-1": [68, 81, 123, 132, 135, 152, 166, 209, 211, 225, 233, 247, 271, 305, 331, 420, 429, 457, 486, 513, 513, 532, 550, 582, 593, 938, 952, 1050, 1060, 1091, 1101, 1115, 1181], "permittivity_that_each_adds": [2.04, 0.01, 0.15, 0.02, 0.03, 0.21, 0.54, 0.37, 0.05, 0.0, 0.2, 0.52, 0.25, 0.34, 0.21, 0.01, 0.03, 0.03, 0.04, 0.06, 0.1, 0.24, 0.11, 0.02, 0.14, 0.05, 0.13, 0.16, 0.24, 0.0, 0.14, 0.04, 0.0], "other_optical_frequencies_cm-1": [88, 118, 136, 180, 182, 210, 212, 228, 244, 271, 305, 310, 358, 361, 376, 388, 431, 454, 522, 529, 556, 580, 709, 711, 1037, 1043, 1064, 1092, 1095, 1108], "highest_polar_longitudinal_frequency_cm-1": 1217}, "ground_state": {"method": "r²SCAN+U", "program": "dft", "energy_above_hull_meV_per_atom": 0, "magnetic_order": "antiferromagnetic"}, "notes_on_the_results": {"notes": ["Of the 6.48 that the ions add to the mean permittivity, 2.04 comes from the vibration at 68 cm⁻¹ (kinetic energy 80% O and 16% Fe) and 0.54 from that at 166 cm⁻¹ (69% Fe and 21% O). The polar vibrations' mean frequency, weighted by what each adds and taken over inverse squares, is 111 cm⁻¹.", "The lowest optical vibration's kinetic energy is 80% O and 16% Fe, and the highest one's 73% O and 27% P.", "The structure's symmetry forbids piezoelectricity.", "For comparison, the crystal was relaxed again and calculated wholly in PBEsol, with a U of 3.5 eV on Fe. Its volume there is 0.3% smaller. That gives a mean electronic permittivity of 3.37 and a static one of 10.8, with the lowest vibration at 61 cm⁻¹. That relaxation, and any run in PBEsol with phonons or Berry phases, count in this record's times, but not in its values.", "The remaining notes are on the crystal's structure and ground state.", "Its volume ends 7% larger than in the measured structure from which it began, which is beyond the usual error."]}, "run_times": {"this_property": ["r²SCAN+U finite-difference Γ-point phonons with their ground state (22 atoms, 40 k-points, spin-polarised): 44 min on 16 vCPUs (AMD EPYC).", "r²SCAN+U single point with Berry-phase polarisation, 34 runs (22 atoms, 75 k-points, spin-polarised): 78 s to 2.5 min each on 16 vCPUs (AMD EPYC), summing to 70 min.", "HSE06 single point (22 atoms, 12 k-points, spin-polarised): 3.8 min on 16 vCPUs (AMD EPYC).", "HSE06 DFPT permittivity and Born charges with their ground state (22 atoms, 12 k-points, spin-polarised): 22 min on 16 vCPUs (AMD EPYC).", "PBEsol+U single point, 4 runs (22 atoms, spin-polarised): from 20 s (24 k-points, light settings) to 37 s (40 k-points) on 4 vCPUs (AMD EPYC), summing to 1.7 min.", "PBEsol+U single point (22 atoms, 168 k-points, spin-polarised): 30 s on 16 vCPUs (AMD EPYC).", "PBEsol+U search for the lowest filling of the orbitals, 2 runs (22 atoms, 12 k-points, spin-polarised, light settings): 20 to 45 s each on 4 vCPUs (AMD EPYC).", "PBEsol+U relaxation (22 atoms, 40 k-points, spin-polarised, 7 steps): 24 s on 16 vCPUs (AMD EPYC).", "PBEsol+U single point with band energies, 2 runs (22 atoms, 168 k-points, spin-polarised): 33 s (bands at 36 k-points) and 47 s (bands at 111 k-points) on 16 vCPUs (AMD EPYC).", "PBEsol+U DFPT Γ-point phonons, permittivity and Born charges with their ground state (22 atoms, 40 k-points, spin-polarised): 28 min on 16 vCPUs (AMD EPYC).", "Together these used 45 vCPU-hours."]}}